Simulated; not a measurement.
{"formula": "ScRuAs", "space_group": "P-62m", "property": "relaxed structure and formation energy", "method": {"name": "r²SCAN", "program": "dft", "known_error": "On compounds other than oxides and halides in our tests, it missed measured formation enthalpies by 0.06 eV per atom and volumes by 1.6% on average. Its competing phases and elements may have used one too. Put on one zero, their energies agreed within 0.13 meV per atom in nine of ten, but about one magnetic run in fifty ended in another state."}, "notes": ["A learned potential took the relaxation's first steps, and DFT finished it. No distortion of lower symmetry was looked for, except any that an order of spins or orbitals brings, so the crystal may be unstable against one.", "The hull is built from a list of measured and predicted phases of these elements, in the same method. Most of those were relaxed by a learned potential and then loosely by DFT, which in a few left the potential's cell as it was.", "In our tests the cohesive energies of 22 transition metals missed by 0.4 eV per atom on average, and a compound carries its elements' errors in proportion.", "The states at the Fermi level are averaged over about 0.1 eV.", "A label such as As1 counts that element's sites, in the structure's order.", "The formation energy is relative to hcp Sc (ferromagnetic in r²SCAN, unlike the real metal; the moments lower that metal by about 40 meV per Sc atom), hcp Ru and black As (not its usual form)."], "structure": {"cell": {"a": 6.694, "c": 3.745}, "sites": [["Sc", "3f", 0.4091, 0, 0], ["Ru", "3g", 0.7565, 0, 0.5], ["As", "1a", 0, 0, 0], ["As", "2d", "1/3", "2/3", 0.5]], "relaxed_in": "r²SCAN", "before_relaxation": {"source": "a calculated one, made by putting other elements into a structure from the Materials Project or the Crystallography Open Database and relaxing it with the learned potential PET-OMat", "space_group": "P-62m", "cell": {"a": 6.721, "c": 3.777}, "sites": [["Sc", "3f", 0.4126, 0, 0], ["Ru", "3g", 0.7564, 0, 0.5], ["As", "1a", 0, 0, 0], ["As", "2d", "1/3", "2/3", 0.5]]}}, "values": {"formation_energy_eV_per_atom": -1.063, "energy_above_hull_meV_per_atom": 0, "cohesive_energy_eV_per_atom": 5.46, "band_gap_eV": 0.0, "states_at_fermi_level_per_eV_per_atom": 0.31, "unenhanced_sommerfeld_coefficient_mJ_per_K2_per_mol_of_atoms": 0.74, "density_g_per_cm3": 7.57, "volume_Å3_per_atom": 16.15, "magnetic_order": "none", "dimensions_of_bonding": 3, "is_polar": false, "nearest_neighbours_Å": {"Ru–As": 2.48, "Sc–As": 2.74}, "neighbours": {"Sc": "5 As (1 at 2.74 and 4 at 2.76 Å), 6 Ru (2 at 2.99 and 4 at 3.03 Å) and 4 Sc at 3.51 Å", "Ru": "4 As (2 at 2.48 and 2 at 2.59 Å), 2 Ru at 2.82 Å and 6 Sc (2 at 2.99 and 4 at 3.03 Å) [RuAs₄ tetrahedron, angles 97 to 116°]", "As1": "6 Ru at 2.48 Å and 3 Sc at 2.74 Å [AsRu₆Sc₃ tricapped trigonal prism]", "As2": "3 Ru at 2.59 Å and 6 Sc at 2.76 Å [AsRu₃Sc₆ tricapped trigonal prism]"}, "lowest_mixture_of_other_formulas": [{"formula": "ScAs", "space_group": "Fm-3m", "share_of_atoms": 0.667, "formation_energy_eV_per_atom": -1.593, "structure_is_from": "the Materials Project"}, {"formula": "Ru", "share_of_atoms": 0.333}], "energy_above_that_mixture_meV_per_atom": -1}, "notes_on_the_results": {"notes": ["Through its 5 As, Sc shares edges with 6 Sc and 6 Ru, and corners with 10 Sc (Sc–As–Sc 120 to 137°) and 6 Ru. Through its 4 As, Ru shares edges with 6 Sc and 2 Ru, and corners with 6 Sc and 10 Ru (Ru–As–Ru 98 to 142°).", "Another structure of this formula, one built by analogy with a form of HfRuAs, in space group Ima2, lies 4 meV per atom below the crystal, which counts as a tie, and has nearly the same volume.", "The relaxed crystal is itself among the listed phases, one built by analogy with a form of ScRuP.", "No lower state came from starting with parallel spins."]}, "run_times": {"relaxation_and_ground_state": ["The learned potential PET-MAD, first guess at the structure, which DFT may not use (9 atoms): 15 s on 4 vCPUs (AMD EPYC).", "r²SCAN single point, 5 runs (9 atoms): from 13 s (270 k-points, light settings) to 31 s (270 k-points, spin-polarised, light settings) on 4 vCPUs (AMD EPYC), summing to 1.7 min.", "r²SCAN relaxation (9 atoms, 360 k-points, 5 steps): 24 s on 4 vCPUs (AMD EPYC).", "r²SCAN single point with band energies (9 atoms, 396 k-points, bands at 148 k-points): 12 s on 16 vCPUs (AMD EPYC).", "Together these used 13 vCPU-minutes."]}}